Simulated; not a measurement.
{"formula": "CoGa2Se4", "space_group": "P-3m1", "property": "Bader charges", "method": {"name": "r²SCAN+rVV10, with Bader's analysis of the density", "program": "our DFT code", "known_error": "In our tests on over 100 crystals, our DFT code's and VASP's mean charges of an element differed by 0.01 e in the median, and by about 0.3 e at most, in perchlorates, where our DFT code's match a calculation with all the electrons."}, "notes": ["Sites are numbered by element in the order of the structure's list, and are given only where an element's atoms differ by 0.05 e or more.", "A Bader charge is not an oxidation state: in a salt it's usually smaller, and in an alloy it also counts how the atoms share the space.", "Our own script averages the atoms' charges, and gives any maximum of the density on a bond between two like atoms of a non-metal or metalloid to those atoms.", "Electrons between the atoms, as in an electride, count as an atom's unless the density has a maximum there.", "The remaining notes are on the crystal's structure and ground state.", "Without a U, r²SCAN+rVV10 can turn an insulating sulfide or selenide with moments into a metal, as r²SCAN did GaV₄S₈ in our tests, though most such metals had no gap in HSE06 either.", "r²SCAN+rVV10 can give a metal moments that are too large, or that the real one lacks, and can choose the wrong order."], "caution": "The crystal's structure or ground state is in some doubt; see the notes after the results.", "values": {"mean_charges_e": {"Co": 0.62, "Ga": 1.01, "Se": -0.66}, "charges_of_unlike_sites_e": {"Se1": -0.59, "Se2": -0.73}, "mean_basin_volumes_Å3": {"Co": 11.5, "Ga": 14.8, "Se": 28.4}}, "structure": {"cell": {"a": 3.76, "c": 12.634}, "sites": [["Co", "1a", 0, 0, 0], ["Ga", "2d", "1/3", "2/3", 0.2801], ["Se", "2d", "1/3", "2/3", 0.0931], ["Se", "2d", "1/3", "2/3", 0.6299]], "relaxed_in": "r²SCAN+rVV10", "starting_structure": "a calculated one, made by putting other elements into a structure from the Materials Project or the Crystallography Open Database and relaxing it with the learned potential PET-OMat"}, "ground_state": {"method": "r²SCAN+rVV10", "program": "our DFT code", "energy_above_hull_meV_per_atom": 31, "magnetic_order": "ferromagnetic", "kind_of_order_is_decided_in_this_method": false}, "notes_on_the_results": {"notes": ["The remaining notes are on the crystal's structure and ground state.", "The crystal lies 31 meV per atom above another structure of this formula, one built by analogy with a form of MnGa₂Se₄, in space group I-4.", "The magnetic order is undecided, since the lowest states are too close to rank with confidence.", "The Co ions lie on a symmetry axis and, by a rough count from the net moment, may have their d level partly filled, and no run started from a Jahn–Teller distortion that alternates from ion to ion. So r²SCAN+rVV10 could have missed a gap that needs such a distortion, or an order of the orbitals or charges."]}, "run_times": {"this_property": ["Our DFT code, r²SCAN+rVV10 single point with Bader charges (7 atoms, 676 k-points, spin-polarised): 22 s on 16 vCPUs (AMD EPYC)."]}}